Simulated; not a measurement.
{"formula": "SrRu2O6", "space_group": "P6_3/mcm", "property": "magnetocrystalline anisotropy and orbital moments", "method": {"name": "r²SCAN with spin–orbit coupling, in the projected form, by second variation, without the spins' canting", "program": "dft", "known_error": "On insulators with first-row d³ or high-spin d⁵ ions in our tests, it missed the measured anisotropy by up to 0.35 meV per magnetic atom. On eight of those in the DFT code, second variation missed by up to 0.13 meV, which was half of that crystal's measured value, and gave the wrong sign for one with a tiny anisotropy. r²SCAN has no unique form for spins that can tilt. On 60 random magnets with small cells, in the DFT code but with older PAW data and coarser k-meshes, the spin–orbit part in its multicollinear form, which we trust less, differed from the projected form's by a median of 21%, and had the other sign for 6."}, "notes": ["With 4d and 5d ions we have set three insulators against measurements, whose sizes are uncertain by a factor of two or three. For SrRu₂O₆ and NaOsO₃ r²SCAN gave the measured easy axis, but a smaller size, by up to about five times, or fifteen with canting left out. For (NH₄)₂ReF₆, with rubidium standing in for its ammonium, it gave about twice the size that a powder's susceptibility suggests, and the other sign.", "The anisotropy is for 0 K, and includes the dipolar energy. We haven't tested the orbital moments against measurements.", "The remaining notes are on the crystal's structure and ground state.", "r²SCAN can choose the wrong magnetic order, or give one to a crystal that really has none."], "caution": "The crystal's structure or ground state is in some doubt; see the notes after the results.", "structure": {"cell": {"a": 5.203, "c": 10.598}, "sites": [["Sr", "2a", 0, 0, 0.25], ["Ru", "4d", "1/3", "2/3", 0], ["O", "12k", 0.3779, 0, 0.0994]], "relaxed_in": "r²SCAN", "starting_structure": "a calculated one from the Open Quantum Materials Database"}, "values": {"anisotropy_constant_MJ_per_m3": 3.14, "anisotropy_energy_meV_per_magnetic_atom": 1.2, "easy_axis": "c", "direction_is_clear_of_the_known_error": true, "orbital_moments_μB": {"spins along c": {"Ru": -0.01}, "spins along a": {"Ru": -0.013}}}, "ground_state": {"method": "r²SCAN", "program": "dft", "energy_above_hull_meV_per_atom": 0, "magnetic_order": "antiferromagnetic"}, "notes_on_the_results": {"notes": ["In the calculated order, spins are opposed in all of the Ru–Ru pairs at 3.00 Å. The real crystal's pattern can be another.", "Spin–orbit coupling is added to the collinear state by second variation. In r²SCAN the spin moments within atomic spheres are Ru ±1.42 μB. Without spin–orbit coupling, and on a rough k-mesh, the gap is about 1.2 eV.", "The easy axis is c. Spins at right angles to it, along a, cost 1.22 meV per magnetic atom more, so K = 3.14 MJ/m³, to within about 0.01 from the k-points and their smearing.", "In meV per magnetic atom, the energy along a less that along c is made of +1.20 from spin–orbit coupling in second variation and +0.01 from the dipolar fields between the atoms (without a sample's shape). Half the change in each element's spin–orbit energy is Sr −0.01, Ru +1.17, O +0.05. That splits what two elements cause together equally between them, and would add up to the first part if second order were exact.", "Orbital moments are means over a site's atoms, projected on orthogonalised (Löwdin) atomic orbitals, in second variation, and positive where parallel to the atom's spin.", "The dipolar part is summed over the spin density of the run without spin–orbit coupling. It leaves out each atom's field on itself, taking an atom to be all the points that lie nearest to it. With touching spheres as the atoms, it would be +0.02 meV per magnetic atom, in place of +0.01.", "In its projected form, r²SCAN sees the spin density only along the direction that is being tested, so a tilt of the spins away from that direction has no exchange field. Symmetry lets the spins cant when they lie along some of these directions. The projected form leaves out the energy of that canting, which can exceed the whole anisotropy, and reverse its sign. Second variation in the multicollinear form, which includes canting but can also give an ion a false anisotropy, above all one of spin ½, would make the whole energy along a less that along c +1.32 meV per magnetic atom, in place of +1.22.", "The finest k-mesh has 600 points, with a smearing of 0.05 eV. The directions are compared by their free energies at that smearing. The PAW data and the cutoff, of 594 eV, are the defaults of the DFT code.", "The remaining notes are on the crystal's structure and ground state.", "Without a U, the gap in r²SCAN of a compound with moments on an open d shell can be several times too narrow.", "The ground state leaves out spin–orbit coupling, which is strong on Ru, and can change or remove the moments, and with them the order and any gap."]}, "run_times": {"this_property": ["r²SCAN single point (18 atoms, 75 k-points, spin-polarised): 31 s on 4 vCPUs (Intel Xeon).", "NumPy and SciPy, dipolar sum over the spin density: 23 s on 4 vCPUs (Intel Xeon).", "r²SCAN single point with force-theorem magnetic anisotropy, continued from the converged state, 2 runs (18 atoms, 75 k-points, 600-point k-mesh for the non-self-consistent bands, spin-polarised): 4.3 to 4.5 min each on 4 vCPUs (Intel Xeon).", "Together these used 39 vCPU-minutes."]}}